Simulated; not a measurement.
{"formula": "Ca2Rh3PdGa4", "space_group": "P-4m2", "property": "plasma frequency and Fermi velocity", "method": {"name": "r²SCAN", "program": "The DFT code and BoltzTraP2 26.3.1", "known_error": "In our tests on 28 metals, its plasma frequencies missed the measured ones by 13% in the median and were mostly too high, most of all in the magnets Fe and FeSn, at 1.7 and 2.6 times the measured."}, "notes": ["BoltzTraP2 interpolated the bands from 288 irreducible k-points. The sums over the Fermi surface are at 300 K, without spin–orbit coupling. The plasma frequency is Drude's, unscreened. All electrons are taken to have one mean free path λ, which isn't calculated. Correlations that make electrons heavier are left out."], "values": {"plasma_frequency_eV": 4.11, "rms_fermi_velocity_1e5_m_per_s": 5.6, "resistivity_times_mean_free_path_1e-16_ohm_m2": 17.1, "lowest_plasma_frequency_eV": 3.34, "highest_plasma_frequency_eV": 4.45, "resistivity_times_mean_free_path_along_best_axis_1e-16_ohm_m2": 14.7, "resistivity_times_mean_free_path_along_worst_axis_1e-16_ohm_m2": 25.4}, "structure": {"cell": {"a": 4.23, "c": 10.132}, "sites": [["Ca", "2g", 0, 0.5, 0.2476], ["Rh", "1a", 0, 0, 0], ["Rh", "2g", 0, 0.5, 0.6285], ["Pd", "1b", 0.5, 0.5, 0], ["Ga", "1c", 0.5, 0.5, 0.5], ["Ga", "1d", 0, 0, 0.5], ["Ga", "2g", 0, 0.5, 0.8705]], "relaxed_in": "r²SCAN", "starting_structure": "a calculated one from the Alexandria database"}, "ground_state": {"method": "r²SCAN", "program": "dft", "energy_above_hull_meV_per_atom": 7, "magnetic_order": "none"}, "notes_on_the_results": {"notes": ["The plasma frequency is 4.45 eV in the ab plane and 3.34 along c, with a root mean square of 4.11. On their own k-mesh, these sums have 0.37 states per eV and atom at the Fermi level.", "The resistivity times λ is 14.7 × 10⁻¹⁶ Ω m² in the ab plane and 25.4 along c, with a harmonic mean of 17.1."]}, "run_times": {"this_property": ["r²SCAN single point with band energies (10 atoms, 256 k-points, bands at 50 k-points): 31 s on 4 vCPUs (AMD EPYC).", "r²SCAN single point with band energies, 4 runs (10 atoms, 256 k-points): from 13 s (bands at 126 k-points) to 28 s (bands at 320 k-points) on 16 vCPUs (AMD EPYC), summing to 82 s.", "BoltzTraP2, band interpolation and Boltzmann transport, 3 runs (10 atoms, 10 bands): from 5 s (126 irreducible k-points) to 6 s (288 irreducible k-points) on 4 vCPUs (AMD EPYC), summing to 17 s.", "Together these used 25 vCPU-minutes."]}}